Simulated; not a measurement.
{"formula": "LiYCdBr6", "space_group": "P-31c", "property": "band gap", "method": {"name": "HSE06, without phonons or spin–orbit coupling, but for the values that name the coupling", "program": "dft"}, "structure": {"cell": {"a": 6.891, "c": 12.517}, "sites": [["Li", "2b", 0, 0, 0], ["Y", "2c", "1/3", "2/3", 0.25], ["Cd", "2d", "2/3", "1/3", 0.25], ["Br", "12i", -0.0019, 0.3358, 0.1229]], "relaxed_in": "r²SCAN+rVV10", "starting_structure": "a calculated one from the Alexandria database"}, "values": {"band_gap_eV": 4.49, "gap_type": "direct", "valence_top_at": "Γ", "conduction_bottom_at": "Γ", "least_direct_gap_eV": 4.49, "band_gap_with_spin_orbit_eV": 4.39}, "ground_state": {"method": "r²SCAN+rVV10", "program": "dft", "energy_above_hull_meV_per_atom": 26, "band_gap_eV": 3.85, "magnetic_order": "none"}, "notes_on_the_results": {"notes": ["The gap with spin–orbit coupling is HSE06's, less the 0.10 eV that the coupling takes from the gap in r²SCAN on this structure."], "on_the_method": {"known_error": "In our tests on ten ionic halides to which it gave 4 to 6 eV, HSE06 was 1.1 to 2.6 eV narrower than the measured band gap."}}, "run_times": {"this_property": ["HSE06 single point with band energies (18 atoms, 12 k-points, bands at 4 k-points): 28 s on 16 vCPUs (Intel Xeon).", "r²SCAN single point, 2 runs (18 atoms): 12 s (32 k-points) and 16 s (75 k-points) on 4 vCPUs (Intel Xeon).", "r²SCAN single point with band energies (18 atoms, 32 k-points, bands at 24 k-points): 8 s on 16 vCPUs (Intel Xeon).", "r²SCAN single point with band energies (18 atoms, 32 k-points, bands at 3 k-points): 14 s on 4 vCPUs (Intel Xeon).", "r²SCAN+SOC single point with band energies (18 atoms, 32 k-points, with a search for the band edges over many further k-points): 15 s on 16 vCPUs (Intel Xeon).", "Together these used 16 vCPU-minutes.", "Of these, the runs added for a study of the band edges with spin–orbit coupling (methods run: r²SCAN, r²SCAN+SOC) used 8.9 vCPU-minutes.", "A calculation may also rest on runs that weren't added for it."]}}